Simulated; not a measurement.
{"formula": "Zr3Se4", "space_group": "C2/m", "property": "magnetic moments under pressure", "method": {"name": "r²SCAN, from cells of slightly less and more volume with the shape and atoms relaxed, at 0 K", "program": "dft", "known_error": "In our tests of r²SCAN on three strongly magnetic metals, the net moment's fall with pressure was within 12% of the measured one in two of them, but three times too small in YFe₂, and in 29 crystals whose d ln m/d ln V was 1 or more, another meta-GGA found no magnetic order in half, and typically differed by a factor of two in the rest."}, "caution": "The crystal's structure or ground state is in some doubt; see the notes after the results.", "values": {"log_moment_slope_with_log_volume": null, "hydrostatic_bulk_modulus_GPa": 75.4}, "structure": {"cell": {"a": 14.476, "b": 3.687, "c": 6.73, "beta": 116.99}, "sites": [["Zr", "2a", 0, 0, 0], ["Zr", "4i", 0.2535, 0, 0.2975], ["Se", "4i", 0.1086, 0, 0.4459], ["Se", "4i", 0.3661, 0, 0.0339]], "relaxed_in": "r²SCAN", "starting_structure": "a guess, made by putting other elements into another crystal's structure, and relaxing or resizing it with learned potentials"}, "ground_state": {"method": "r²SCAN", "program": "dft", "energy_above_hull_meV_per_atom": 55, "magnetic_order": "ferromagnetic", "kind_of_order_is_decided_in_this_method": false}, "notes_on_the_results": {"notes": ["With 2% less and more volume (steps of 0.02 in ln V), and the shape and atoms relaxed, in the same magnetic order, the pressure changes by +1.57 and −1.44 GPa, which is a bulk modulus of 75.4 GPa. Each 1% of volume changes a by 0.40%, b by 0.30% and c by 0.35%, and the angles too.", "The moments are too weak for a slope, at 0.044 μB per atom. From the squeezed cell to the stretched one, the integral of the spin density's size is 0.000, 0.044 and 0.053 μB per atom.", "The remaining notes are on the crystal's structure and ground state.", "Another structure of this formula, one built by analogy with a form of Ti₃Se₄, in space group P6_3/m, lies 36 meV per atom below the crystal.", "The magnetic order is undecided, since the lowest states are too close to rank with confidence. DFT often gives a metal weak moments that the real one lacks, so this one's may not be real."]}, "run_times": {"this_property": ["r²SCAN relaxation in a fixed cell, 12 runs (7 atoms, 648 k-points, spin-polarised): from 44 s (3 steps) to 1.8 min (6 steps) on 16 vCPUs (AMD EPYC), summing to 14 min."]}}